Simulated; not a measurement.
{"material": "amorphous SiO₂/largely crystalline HfO₂ with an oxide layer of Ce, at 10.9×10¹⁴ cations/cm²", "family": "thinner and thicker dipole layers between amorphous silica and largely crystalline hafnia", "design": {"dopant": "Ce", "codopant": null, "share": 50, "cations": 12}, "added_cations_1e14_per_cm2": {"Ce": 10.88}, "method": "Learned potentials made this structure. NEP89 quenched the two films, and PET-MAD relaxed them, and then, with every mass set to 25 u, melted the middle of the stack at 5000 K, held it at 3200 K for 4.5 ps, cooled it to 1400 K in 9 ps and then to 100 K, and relaxed it. r²SCAN at 500 eV (PAW, Γ point, dipole correction) then relaxed it for up to 12 steps, towards 0.12 eV/Å. Atoms tagged 0 stayed where the potentials put them, and those tagged 2 moved as one body. The undoped stacks' and crystalline oxides' values were calculated beforehand in the DFT code, with the same PAW files. A threshold shift is the vacuum step of a blank, which is the same stack with a layer of HfO₂, less this stack's. The blank's layer has as many cations as this one. What HSE06 adds to the blank is taken from a blank with eight. No cell was tested for whether bonds still join the silica to the hafnia.", "check_against_measurements": "At this dose the method failed its check. With La, Al and Y, mean shifts from the blank were 0.37 V off, where predicting no shift gives 0.29, though the three came out in the measured order. From the stack with no layer, which wasn't the check's zero, they were 0.20 V off. The measured values were interpolated or scaled from other doses, and the other elements and quantities are unchecked at this one. No measured shift was compared for Ce.", "limits": "There is no silicon channel, gate metal or fixed charge, and the layer was put at the interface by hand. The potentials have no explicit long-range electrostatics. PET-MAD's energies favour large dipoles more than r²SCAN's do, so it probably exaggerates differences between layers. The slab's free faces can set its gap. The melt's height is fixed by an assumed volume for each oxide, which the added thickness mostly repeats.", "note": "This is one small glass. Its step scatters from glass to glass by 0.6 to 1.2 V, depending on the layer, so only the mean of many is a prediction. A state's shares are as the DFT code divides it among the atoms, and another division would give other shares.", "zero_of_the_shifts": "The blank only adds HfO₂ to HfO₂, which should shift nothing, yet its vacuum step lies 0.41 ± 0.05 V from that of the stack with no layer, for an unknown cause. So the zero of these shifts is unsure by about that much, and those from the blank were mostly more negative than the measured ones.", "threshold_shift_of_all_cells_V": {"mean": -0.742, "standard_error": 0.063, "cells": 125, "mean_from_the_stack_with_no_layer": -0.341}, "r2SCAN": {"vacuum_step_hafnia_less_silica_eV": -0.887, "slab_gap_eV": 1.568, "highest_filled_state_shares": {"O": 0.9, "Si": 0.0, "Hf": 0.04, "Ce": 0.06}, "lowest_empty_state_shares": {"O": 0.04, "Si": 0.0, "Hf": 0.0, "Ce": 0.96}, "threshold_shift_V": -0.161, "largest_force_left_eV_per_angstrom": 0.799, "dopants": {"Ce": {"effective_coordination_number": 5.4, "oxygen_bond_angstrom": 2.248, "share_of_its_oxygens_on_Si": 0.13, "share_of_its_oxygens_on_Hf": 0.58}}, "Si_O_Si_bridges": 46, "oxygens_on_one_Si": 5, "O_O_bonds": 0}, "structure_from_the_learned_potentials": {"cell_angstrom": [10.5, 10.5, 31.0], "elements": "O O Si O O Si O O O O Si Si O Si O O Si Si Si O Si O O O Si Si O O O O Si Si O O O O Si O O O O O Si O Si Si O Si O O O O Si O O O O O O O O Si O Si Si Si O O Si O O O O O Hf O O O O O O Hf Hf Hf Hf O Hf Hf O O O O O O O Hf O Hf O O O O O O Hf O Hf Hf O O Hf O Hf O O O O O Hf Hf Hf O O Hf O O O Hf O O O Hf Hf O O Hf O O O O Hf Hf O O O O O O O Ce O O O O Ce O O Ce Ce O O Ce O O Ce Ce O O O O Ce O Ce Ce O O Ce O Ce O", "tags": "100111001101111001110010100101000110100000010100001100010110011111110101211221212111122111112222212112211222112221221111111122221112212212112222111111111111111111111111111111111111", "positions_angstrom": [[7.369, 4.876, 13.705], [4.109, 6.675, 7.41], [1.584, 4.051, 7.933], [9.385, 9.993, 12.086], [7.18, 6.026, 11.263], [1.355, 4.053, 11.094], [2.352, 7.379, 5.657], [8.678, 5.124, 7.55], [2.708, 1.276, 10.007], [8.622, 3.701, 9.614], [1.629, 8.667, 6.378], [7.122, 6.267, 12.902], [1.416, 0.45, 12.279], [1.89, 8.633, 9.542], [6.942, 0.295, 12.078], [1.655, 8.47, 8.004], [7.398, 9.168, 8.466], [1.656, 6.961, 11.893], [8.202, 0.003, 11.087], [2.384, 3.065, 11.905], [3.836, 0.393, 6.235], [2.869, 3.189, 7.465], [3.028, 7.058, 12.726], [0.127, 3.354, 7.769], [4.533, 7.297, 12.184], [7.943, 5.652, 6.186], [7.91, 9.407, 5.366], [0.726, 9.546, 10.222], [6.96, 10.434, 7.546], [1.869, 7.216, 10.307], [5.672, 6.67, 7.83], [6.789, 10.482, 5.925], [5.194, 10.15, 5.685], [3.343, 9.293, 9.66], [1.52, 0.448, 19.838], [5.534, 3.272, 6.592], [0.451, 9.681, 11.82], [0.074, 8.82, 5.89], [6.182, 8.06, 8.526], [6.534, 6.389, 6.499], [7.602, 4.289, 5.314], [2.514, 9.981, 5.983], [3.943, 3.288, 6.236], [5.179, 0.37, 10.393], [9.007, 8.393, 6.092], [5.251, 10.434, 12.116], [3.984, 0.674, 7.841], [2.973, 6.073, 6.404], [8.116, 2.613, 7.217], [3.692, 1.853, 5.481], [0.061, 3.103, 11.175], [1.752, 4.324, 9.557], [9.042, 3.619, 8.065], [3.614, 4.779, 5.582], [7.008, 1.477, 5.281], [4.669, 6.449, 10.801], [8.846, 6.849, 5.539], [1.095, 5.423, 11.962], [5.638, 3.94, 11.146], [8.65, 8.45, 7.69], [5.913, 5.393, 8.798], [3.894, 0.296, 9.417], [8.293, 2.914, 12.262], [9.027, 2.77, 10.858], [2.524, 1.473, 11.591], [5.879, 5.388, 10.457], [8.043, 7.493, 13.369], [3.912, 1.081, 12.365], [7.038, 2.917, 6.051], [7.821, 9.424, 9.978], [1.665, 5.462, 7.155], [8.793, 1.273, 10.298], [0.38, 6.089, 25.713], [4.662, 3.176, 14.417], [2.511, 4.247, 21.588], [8.02, 7.83, 23.704], [5.3, 0.835, 23.899], [10.104, 9.532, 18.166], [8.065, 2.578, 25.658], [6.538, 7.831, 19.876], [0.375, 2.589, 25.718], [5.226, 9.53, 20.194], [2.538, 7.79, 21.59], [10.34, 6.203, 20.212], [5.242, 6.151, 20.343], [0.373, 9.592, 25.719], [6.772, 4.33, 25.286], [7.756, 7.861, 21.663], [1.43, 9.563, 21.896], [3.908, 2.643, 22.101], [9.197, 9.604, 22.09], [1.389, 5.938, 21.614], [8.02, 4.328, 23.7], [8.064, 9.575, 25.664], [5.299, 4.335, 23.896], [1.522, 7.84, 25.29], [0.05, 0.837, 23.902], [2.658, 0.854, 21.556], [2.77, 7.846, 23.703], [9.096, 4.421, 20.093], [6.486, 4.453, 19.909], [8.02, 0.827, 23.706], [5.299, 7.838, 23.898], [9.965, 4.532, 16.355], [4.994, 2.88, 20.253], [0.048, 7.84, 23.903], [4.184, 2.586, 24.185], [6.771, 7.83, 25.288], [4.325, 0.856, 20.276], [6.826, 0.059, 19.314], [1.52, 0.84, 25.293], [8.069, 6.074, 25.659], [9.435, 2.584, 24.187], [9.069, 2.583, 22.035], [5.623, 2.583, 25.713], [2.816, 9.591, 25.663], [3.933, 6.191, 22.098], [1.303, 2.567, 21.798], [7.773, 4.27, 21.589], [0.079, 9.548, 20.381], [1.209, 4.148, 17.292], [0.758, 8.206, 12.458], [3.925, 9.534, 21.972], [7.856, 0.768, 21.537], [2.771, 4.338, 23.7], [2.821, 6.09, 25.654], [2.818, 2.593, 25.661], [9.437, 6.084, 24.186], [9.223, 6.459, 18.351], [9.145, 8.014, 20.208], [5.043, 2.589, 18.29], [9.433, 9.587, 24.19], [6.769, 0.83, 25.29], [6.634, 9.615, 21.785], [5.627, 6.084, 25.71], [4.188, 6.087, 24.181], [7.467, 7.955, 16.32], [0.049, 4.335, 23.902], [9.2, 6.127, 21.997], [3.921, 7.755, 20.058], [1.525, 4.337, 25.288], [4.183, 9.587, 24.188], [5.622, 9.583, 25.716], [2.77, 0.844, 23.706], [4.223, 9.578, 18.303], [9.33, 0.728, 20.15], [2.854, 3.142, 16.52], [5.035, 6.084, 18.218], [4.845, 8.862, 11.988], [9.134, 3.53, 14.565], [2.147, 0.209, 16.286], [1.2, 7.817, 19.927], [5.384, 0.083, 13.838], [7.518, 2.259, 14.813], [7.745, 9.221, 14.626], [4.797, 0.904, 16.385], [2.444, 5.718, 17.206], [10.411, 0.428, 16.425], [3.049, 1.268, 18.173], [0.913, 4.614, 19.261], [2.725, 2.636, 19.772], [8.037, 4.839, 17.97], [4.261, 6.982, 15.943], [5.558, 6.66, 13.258], [6.753, 1.692, 17.184], [0.024, 2.524, 20.002], [6.628, 2.43, 21.427], [9.734, 9.609, 14.879], [6.586, 4.168, 16.57], [3.944, 4.609, 20.226], [8.075, 8.716, 18.165], [0.003, 2.079, 14.971], [6.172, 2.906, 13.003], [4.503, 4.868, 16.411], [8.015, 10.496, 16.618], [6.669, 6.097, 21.832], [3.45, 7.701, 17.658], [8.421, 2.662, 18.011], [3.601, 1.239, 14.84], [0.753, 2.18, 17.888]]}, "structure_after_r2SCAN": {"cell_angstrom": [10.5, 10.5, 31.0], "elements": "O O Si O O Si O O O O Si Si O Si O O Si Si Si O Si O O O Si Si O O O O Si Si O O O O Si O O O O O Si O Si Si O Si O O O O Si O O O O O O O O Si O Si Si Si O O Si O O O O O Hf O O O O O O Hf Hf Hf Hf O Hf Hf O O O O O O O Hf O Hf O O O O O O Hf O Hf Hf O O Hf O Hf O O O O O Hf Hf Hf O O Hf O O O Hf O O O Hf Hf O O Hf O O O O Hf Hf O O O O O O O Ce O O O O Ce O O Ce Ce O O Ce O O Ce Ce O O O O Ce O Ce Ce O O Ce O Ce O", "tags": "100111001101111001110010100101000110100000010100001100010110011111110101211221212111122111112222212112211222112221221111111122221112212212112222111111111111111111111111111111111111", "positions_angstrom": [[7.671, 5.102, 13.642], [4.109, 6.675, 7.41], [1.584, 4.051, 7.933], [9.348, 9.822, 12.015], [7.376, 6.084, 11.148], [1.412, 4.047, 11.147], [2.352, 7.379, 5.657], [8.678, 5.124, 7.55], [2.548, 1.26, 9.946], [8.664, 3.679, 9.616], [1.629, 8.667, 6.378], [7.419, 6.435, 12.756], [1.029, 0.541, 12.154], [1.972, 8.599, 9.536], [6.971, 0.248, 12.065], [1.655, 8.47, 8.004], [7.398, 9.168, 8.466], [1.883, 6.982, 11.906], [8.21, 0.014, 11.091], [2.345, 2.923, 11.915], [3.836, 0.393, 6.235], [2.869, 3.189, 7.465], [3.268, 7.147, 12.713], [0.127, 3.354, 7.769], [4.765, 7.565, 12.227], [7.943, 5.652, 6.186], [7.91, 9.407, 5.366], [0.749, 9.434, 10.196], [6.96, 10.434, 7.546], [2.052, 7.188, 10.307], [5.672, 6.67, 7.83], [6.789, 10.482, 5.925], [5.194, 10.15, 5.685], [3.399, 9.333, 9.692], [1.53, 0.854, 19.724], [5.534, 3.272, 6.592], [0.418, 9.589, 11.776], [0.074, 8.82, 5.89], [6.182, 8.06, 8.526], [6.534, 6.389, 6.499], [7.602, 4.289, 5.314], [2.514, 9.981, 5.983], [3.943, 3.288, 6.236], [5.113, 0.65, 10.382], [9.007, 8.393, 6.092], [5.212, 10.775, 12.049], [3.984, 0.674, 7.841], [2.973, 6.073, 6.404], [8.116, 2.613, 7.217], [3.692, 1.853, 5.481], [-0.028, 3.351, 11.402], [1.726, 4.266, 9.584], [9.042, 3.619, 8.065], [3.614, 4.779, 5.582], [7.008, 1.477, 5.281], [4.952, 6.843, 10.776], [8.846, 6.849, 5.539], [1.38, 5.421, 12.038], [5.544, 4.218, 11.248], [8.65, 8.45, 7.69], [5.913, 5.393, 8.798], [3.827, 0.377, 9.417], [8.164, 2.947, 12.206], [9.045, 2.804, 10.897], [2.323, 1.316, 11.547], [5.954, 5.563, 10.455], [8.512, 7.518, 13.161], [3.49, 0.576, 12.334], [7.038, 2.917, 6.051], [7.819, 9.49, 9.944], [1.665, 5.462, 7.155], [8.936, 1.277, 10.395], [0.444, 6.465, 25.573], [4.376, 3.828, 14.253], [2.598, 4.623, 21.48], [8.084, 8.206, 23.565], [5.364, 1.211, 23.76], [10.156, 9.91, 18.004], [8.128, 2.955, 25.519], [6.568, 8.144, 19.705], [0.438, 2.965, 25.578], [5.233, 9.853, 19.91], [2.582, 8.159, 21.452], [10.352, 6.551, 20.014], [5.27, 6.512, 20.18], [0.437, 9.968, 25.58], [6.836, 4.706, 25.146], [7.802, 8.248, 21.487], [1.474, 9.91, 21.731], [3.993, 3.001, 21.955], [9.25, 9.949, 21.958], [1.433, 6.276, 21.401], [8.084, 4.704, 23.561], [8.128, 9.952, 25.525], [5.363, 4.711, 23.756], [1.586, 8.216, 25.151], [0.113, 1.213, 23.762], [2.748, 1.215, 21.412], [2.834, 8.222, 23.564], [9.151, 4.731, 19.926], [6.531, 4.842, 19.719], [8.084, 1.203, 23.566], [5.363, 8.214, 23.758], [9.944, 4.758, 16.123], [5.061, 3.237, 20.089], [0.111, 8.216, 23.764], [4.248, 2.962, 24.046], [6.834, 8.207, 25.149], [4.427, 1.202, 20.154], [6.642, 0.086, 18.552], [1.584, 1.216, 25.154], [8.133, 6.45, 25.52], [9.499, 2.96, 24.048], [9.154, 2.986, 21.915], [5.687, 2.959, 25.573], [2.879, 9.967, 25.524], [3.975, 6.56, 21.948], [1.371, 2.944, 21.66], [7.834, 4.676, 21.423], [0.112, 9.919, 20.221], [1.193, 4.515, 17.077], [0.91, 8.192, 12.446], [3.983, 9.881, 21.822], [7.992, 1.204, 21.529], [2.835, 4.714, 23.56], [2.884, 6.466, 25.515], [2.882, 2.969, 25.522], [9.501, 6.46, 24.047], [9.204, 6.737, 18.187], [9.18, 8.382, 20.027], [5.184, 2.745, 18.18], [9.497, 9.963, 24.051], [6.833, 1.206, 25.151], [6.739, 10.088, 21.366], [5.691, 6.46, 25.57], [4.251, 6.463, 24.042], [7.714, 8.008, 16.12], [0.113, 4.711, 23.762], [9.237, 6.498, 21.81], [3.943, 8.138, 19.906], [1.589, 4.714, 25.149], [4.247, 9.963, 24.049], [5.686, 9.959, 25.577], [2.834, 1.22, 23.567], [3.973, 10.001, 18.164], [9.32, 1.091, 20.007], [2.87, 3.531, 16.424], [4.838, 6.466, 18.062], [4.997, 9.156, 12.29], [9.504, 3.762, 14.168], [2.074, 0.683, 16.147], [1.239, 8.18, 19.739], [5.398, 1.32, 13.368], [7.927, 2.65, 14.856], [8.111, 9.206, 14.442], [4.663, 1.438, 16.0], [2.301, 6.153, 16.782], [10.401, 0.818, 16.303], [3.113, 1.615, 18.01], [0.931, 5.008, 18.998], [2.794, 2.993, 19.635], [8.054, 5.034, 17.722], [4.246, 7.568, 15.838], [5.897, 6.911, 13.208], [6.702, 1.816, 16.892], [0.118, 2.885, 19.865], [6.724, 2.803, 21.231], [10.02, 9.921, 14.697], [6.432, 4.56, 16.382], [4.0, 4.957, 20.089], [8.122, 8.958, 17.959], [0.609, 2.533, 14.742], [6.2, 3.395, 13.197], [4.49, 5.424, 16.145], [8.104, 10.654, 16.257], [6.71, 6.474, 21.679], [3.254, 8.055, 17.557], [8.288, 2.892, 17.847], [3.213, 1.969, 14.652], [0.723, 2.554, 17.732]]}, "run_times": ["melt and quench of 2 cells with the learned potential PET-MAD, 64 runs (180 atoms): 2,544 to 5,465 s each on 4 vCPUs (AMD EPYC, Intel Xeon).", "r²SCAN relaxation, 127 runs (180 atoms): 558 to 12,392 s each on 16 vCPUs (AMD EPYC, Intel Xeon).", "HSE06 single point, 4 runs (180 atoms): 775 to 987 s each on 16 vCPUs (AMD EPYC, Intel Xeon)."]}